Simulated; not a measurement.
{"formula": "SrCaAgZn", "space_group": "F-43m", "property": "Bader charges", "method": {"name": "r²SCAN, with Bader's analysis of the density", "program": "our DFT code", "known_error": "In our tests on over 100 crystals, our DFT code's and VASP's mean charges of an element differed by 0.01 e in the median, and by about 0.3 e at most, in perchlorates, where our DFT code's match a calculation with all the electrons."}, "notes": ["A Bader charge is not an oxidation state: in a salt it's usually smaller, and in an alloy it also counts how the atoms share the space.", "Our own script averages the atoms' charges, and gives any maximum of the density on a bond between two like atoms of a non-metal or metalloid to those atoms.", "Electrons between the atoms, as in an electride, count as an atom's unless the density has a maximum there."], "values": {"mean_charges_e": {"Sr": 1.26, "Ca": 1.31, "Ag": -1.39, "Zn": -1.17}, "mean_basin_volumes_Å3": {"Sr": 20.6, "Ca": 16.4, "Ag": 37.3, "Zn": 34.3}}, "structure": {"cell": {"a": 7.575}, "sites": [["Sr", "4a", 0, 0, 0], ["Ca", "4b", 0.5, 0.5, 0.5], ["Ag", "4c", 0.25, 0.25, 0.25], ["Zn", "4d", 0.75, 0.75, 0.75]], "relaxed_in": "r²SCAN", "starting_structure": "a calculated one from the Alexandria database"}, "ground_state": {"method": "r²SCAN", "program": "our DFT code", "energy_above_hull_meV_per_atom": 79, "magnetic_order": "none"}, "run_times": {"this_property": ["Our DFT code, r²SCAN single point with Bader charges (4 atoms, 2,000 k-points): 13 s on 4 vCPUs (Intel Xeon)."]}}